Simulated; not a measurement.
{"formula": "Hf2CrPt9", "space_group": "P4/mmm", "property": "plasma frequency and Fermi velocity", "method": {"name": "r²SCAN", "program": "The DFT code and BoltzTraP2 26.3.1", "known_error": "In our tests on 28 metals, its plasma frequencies missed the measured ones by 13% in the median and were mostly too high, most of all in the magnets Fe and FeSn, at 1.7 and 2.6 times the measured."}, "notes": ["BoltzTraP2 interpolated the bands from 4608 irreducible k-points. The sums over the Fermi surface are at 300 K, without spin–orbit coupling. The plasma frequency is Drude's, unscreened. All electrons are taken to have one mean free path λ, which isn't calculated. Correlations that make electrons heavier are left out.", "These are the figures of the magnetic order that is given, and can change much with that order.", "The remaining notes are on the crystal's structure and ground state.", "r²SCAN puts the magnetic metals Cr, Fe and Co too low in energy beside many of their compounds, so one that has been made can seem unstable, most of all where that element is among its competing phases.", "r²SCAN can give a metal moments that are too large, or that the real one lacks, and can choose the wrong order."], "caution": "The crystal's structure or ground state is in some doubt; see the notes after the results.", "values": {"plasma_frequency_eV": 3.38, "rms_fermi_velocity_1e5_m_per_s": 3.24, "resistivity_times_mean_free_path_1e-16_ohm_m2": 16.5, "lowest_plasma_frequency_eV": 2.96, "highest_plasma_frequency_eV": 3.57, "resistivity_times_mean_free_path_along_best_axis_1e-16_ohm_m2": 14.4, "resistivity_times_mean_free_path_along_worst_axis_1e-16_ohm_m2": 23.2, "spin_polarisation_of_current_percent": -2}, "structure": {"cell": {"a": 3.977, "c": 11.919}, "sites": [["Hf", "2g", 0, 0, 0.3281], ["Cr", "1a", 0, 0, 0], ["Pt", "1c", 0.5, 0.5, 0], ["Pt", "2e", 0, 0.5, 0.5], ["Pt", "2h", 0.5, 0.5, 0.3325], ["Pt", "4i", 0, 0.5, 0.1645]], "relaxed_in": "r²SCAN", "starting_structure": "a calculated one from the Alexandria database"}, "ground_state": {"method": "r²SCAN", "program": "dft", "energy_above_hull_meV_per_atom": 4, "magnetic_order": "ferromagnetic", "kind_of_order_is_decided_in_this_method": false}, "notes_on_the_results": {"notes": ["The plasma frequency is 3.57 eV in the ab plane and 2.96 along c, with a root mean square of 3.38.", "The resistivity times λ is 14.4 × 10⁻¹⁶ Ω m² in the ab plane and 23.2 along c, with a harmonic mean of 16.5.", "The mean plasma frequency is 2.37 eV for the majority spin and 2.42 eV for the minority spin, which add in squares. In these sums the two spins have 0.46 and 0.19 states per eV and atom, with root-mean-square velocities of 2.70 and 4.25 × 10⁵ m/s. With one relaxation time, the current's spin polarisation is 2%, in favour of the minority spin.", "The remaining notes are on the crystal's structure and ground state.", "The magnetic order is undecided, since the lowest states are too close to rank with confidence."]}, "run_times": {"this_property": ["r²SCAN single point with band energies, 26 runs (12 atoms, 648 k-points, spin-polarised): from 29 s (bands at 56 k-points) to 74 s (bands at 320 k-points) on 16 vCPUs, summing to 22 min.", "BoltzTraP2, band interpolation and Boltzmann transport, 5 runs (12 atoms, 21 bands): from 6 s (56 irreducible k-points) to 34 s (1,791 irreducible k-points) on 4 vCPUs (AMD EPYC), summing to 69 s.", "BoltzTraP2, band interpolation and Boltzmann transport (12 atoms, 21 bands, 4,608 irreducible k-points): 2.3 min on 32 vCPUs (AMD EPYC).", "Together these used 7.1 vCPU-hours."]}}